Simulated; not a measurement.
{"formula": "Zr4MoNi", "space_group": "F-43m", "property": "plasma frequency and Fermi velocity", "method": {"name": "r²SCAN", "program": "The DFT code and BoltzTraP2 26.3.1", "known_error": "In our tests on 28 metals, its plasma frequencies missed the measured ones by 13% in the median and were mostly too high, most of all in the magnets Fe and FeSn, at 1.7 and 2.6 times the measured."}, "notes": ["BoltzTraP2 interpolated the bands from 752 irreducible k-points. The sums over the Fermi surface are at 300 K, without spin–orbit coupling. The plasma frequency is Drude's, unscreened. All electrons are taken to have one mean free path λ, which isn't calculated. Correlations that make electrons heavier are left out."], "values": {"plasma_frequency_eV": 1.53, "rms_fermi_velocity_1e5_m_per_s": 1.48, "resistivity_times_mean_free_path_1e-16_ohm_m2": 34.3}, "structure": {"cell": {"a": 12.405}, "sites": [["Zr", "16e", 0.1012, 0.1012, 0.1012], ["Zr", "24f", 0.315, 0, 0], ["Zr", "24g", 0.5472, 0.25, 0.25], ["Mo", "16e", 0.3321, 0.3321, 0.3321], ["Ni", "16e", 0.8908, 0.8908, 0.8908]], "relaxed_in": "r²SCAN", "starting_structure": "a calculated one from the Materials Project"}, "ground_state": {"method": "r²SCAN", "program": "dft", "energy_above_hull_meV_per_atom": 0, "magnetic_order": "none"}, "notes_on_the_results": {"notes": ["On their own k-mesh, these sums have 0.81 states per eV and atom at the Fermi level."]}, "run_times": {"this_property": ["r²SCAN single point with band energies, 12 runs (24 atoms, 5×5×5 k-mesh): from 13 s (bands at 22 k-points) to 6.8 min (bands at 320 k-points) on 16 vCPUs, summing to 41 min.", "BoltzTraP2, band interpolation and Boltzmann transport, 6 runs (24 atoms): from 3 s (14 bands, 16 irreducible k-points) to 20 s (15 bands, 752 irreducible k-points) on 4 vCPUs (AMD EPYC), summing to 41 s.", "Together these used 11 vCPU-hours."]}}